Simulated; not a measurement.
{"formula": "Cs3MnF7", "space_group": "P4/mbm", "property": "lattice thermal conductivity", "of": {"temperature_K": 600}, "method": {"name": "the phonons' Boltzmann equation with three-phonon, four-phonon and isotope scattering but none by spins, and wave-like tunnelling between branches, on forces from r²SCAN+U", "program": "The DFT code, phono3py 4.13 and FourPhonon 1.3, with our own scripts for the force constants", "known_error": "In our tests near 300 K, some in PBEsol, crystals that were too anharmonic for this method or had imaginary modes came out at 0.3 to 4 times the measured value."}, "notes": ["The forces are those of the ferromagnetic state that was calculated, at 0 K. Heat that the spins carry is left out, and so is their scattering of phonons. That scattering would lower the lattice's part, above all where the spins are disordered. In our test at 300 K, MnF₂, MnO and MnTe, and NiO and Fe₂O₃ with a U, came out at 0.7 to 1.4 times their measured conductivities, but Cr₂O₃ at 3.4 times.", "An element's sites are numbered in the order in which the structure lists them.", "Wavevectors q are in the reciprocal axes of the conventional cell.", "The remaining notes are on the crystal's structure and ground state.", "In our tests on five chlorides and bromides, the gap in r²SCAN with a U was up to 1.5 eV too narrow. We have tested no fluoride, whose gap may be several eV too narrow.", "r²SCAN+U can choose the wrong magnetic order, or give one to a crystal that really has none."], "caution": "Some of these results are doubtful; see the notes after them.", "structure": {"cell": {"a": 8.337, "c": 6.24}, "sites": [["Cs", "2a", 0, 0, 0], ["Cs", "4h", 0.1914, 0.6914, 0.5], ["Mn", "2d", 0, 0.5, 0], ["F", "2b", 0, 0, 0.5], ["F", "4g", 0.1537, 0.6537, 0], ["F", "8k", 0.3919, 0.8919, 0.2072]], "relaxed_in": "r²SCAN+U (U = 1.7 eV on Mn)", "starting_structure": "a measured one from the Crystallography Open Database"}, "values": {"conductivity_W_per_m_K": null}, "ground_state": {"method": "r²SCAN+U", "program": "dft", "energy_above_hull_meV_per_atom": 0, "magnetic_order": "ferromagnetic", "kind_of_order_is_decided_in_this_method": false}, "notes_on_the_results": {"notes": ["The conductivity isn't settled, since at 600 K the calculated widths of its phonons are on average 39.1% of their frequencies, counting none as over 100%, and we trust this perturbation theory only up to 8%. Without four-phonon scattering, whose calculated rates are unsure once they are so high, the mean width would be 13.3%. The fitted force constants give no imaginary phonon.", "The solution itself came to 0.40 W/(m K), as a mean over directions. That and the figures below may be far off, and count as no values. In our tests, crystals that were too anharmonic mostly came out at 0.4 to 0.9 times their measured conductivities, but CuI at 4 times. The force constants were fitted to the forces in 62 randomly displaced supercells, with Born charges found by perturbation theory with PBEsol+U, on the crystal as relaxed in that, with a U of 3.9 eV on Mn.", "By direction, the solution came to 0.39 W/(m K) in the plane of a and b, and 0.42 along c.", "The heat capacity is 2.02 MJ/(m³ K). In displacements as large as classical thermal motion's, the cubic forces are 29% of the harmonic ones. The strongest bonds set that figure, which says little of a loosely held atom. Over all the modes, most of which carry little heat, the phonons' widths are on average 39.1% of their frequencies, and would be 13.3% without four-phonon scattering. Four-phonon collisions make 45% of the scattering of those that carry the heat.", "Half of the heat is carried by phonons below 29 cm⁻¹, and nine tenths below 288, in a spectrum that reaches 659 and whose widest gap runs from 341 to 500. Half is carried by free paths of over 1.2 nm, in modes that hold 0.73% of the heat capacity. Half is carried by phonons that are faster than 1.7 km/s, and half by those that live longer than 0.69 ps. These medians follow whichever modes still carry the heat, so more scattering can raise them.", "By frequency, in steps of 100 cm⁻¹ from zero, the shares of the heat are 79, 10, 3, 2, 0 and 0%, with 5% above 600. By branch, counted from the lowest at each wavevector, the first 6 carry 15, 31, 17, 2, 2 and 1%, and the other 60 together 33%.", "These are the 8 modes with the largest shares of the heat on this mesh of 225 wavevectors, each with its number of equivalent wavevectors, its frequency, speed and lifetime, and their joint share: branch 2 at q = (1/5, 0, 0), ×4, 15 cm⁻¹, 1.8 km/s, 5.8 ps, 9.5%; branch 3 at q = (0, 0, 1/9), ×2, 20 cm⁻¹, 3.2 km/s, 4.2 ps, 6.7%; branch 2 at q = (1/5, 0, 1/9), ×8, 18 cm⁻¹, 1.7 km/s, 2.6 ps, 5.5%; branch 2 at q = (1/5, 1/5, 0), ×4, 21 cm⁻¹, 1.7 km/s, 3.9 ps, 4.4%; branch 1 at q = (0, 0, 1/9), ×2, 11 cm⁻¹, 1.8 km/s, 5.1 ps, 2.7%; branch 2 at q = (0, 0, 1/9), ×2, 11 cm⁻¹, 1.8 km/s, 5.1 ps, 2.7%; branch 3 at q = (1/5, 0, 1/9), ×8, 30 cm⁻¹, 2.8 km/s, 0.43 ps, 2.5%; branch 2 at q = (1/5, 0, 2/9), ×8, 25 cm⁻¹, 1.5 km/s, 1.4 ps, 1.9%. The modes nearest Γ also stand for the longer waves that the mesh misses, so their shares, and those of the lowest frequencies, depend on the mesh. The four-phonon rates are sampled at random, so the lifetime and share of a mode that is scattered mostly that way can be far off.", "It would be 40% higher without four-phonon scattering, the same with one isotope of each element, and the same by relaxation times, which treat every collision as resisting the flow. Tunnelling between modes gives 82% of it, or 0.33 W/(m K), which is left out of the shares of the heat above. Our own correction for the longest sound waves, which phono3py's mesh samples poorly, gives 3% of the conductivity. In grains of 100 nm, whose walls scatter every phonon, it is 0.40 W/(m K), or 100% as much. That includes 0.33 W/(m K) of tunnelling, which was calculated again with the walls' scattering added to the modes' widths. Of the heat in those grains, tunnelling aside, half is carried below 30 cm⁻¹ and nine tenths below 289, and the lowest three branches carry 61%. With tunnelling, the conductivity within such a grain is 0.39 W/(m K) along a, 0.39 along b and 0.42 along c. Tunnelling isn't calculated again for the mean values without four-phonon scattering and with one isotope of each element, but is held at 0.33 W/(m K).", "By the fitted force constants, the lowest optical mode at Γ is 42 cm⁻¹, moving the atoms mostly perpendicular to c, with 82% of its kinetic energy on Cs (66% on Cs1 and 16% on Cs2) and 12% on F; and the lowest mode of the waves that double the cell, at M, is 4 cm⁻¹, moving the atoms mostly perpendicular to c, with 76% of its kinetic energy on Cs (59% on Cs1 and 17% on Cs2) and 24% on F (12% on F3 and 11% on F2). Under 40 cm⁻¹ the fit can be off by tens of cm⁻¹, and can hide a weak instability. A mode can be low because its atoms are heavy, so these shares needn't show which atom is held most loosely.", "At 600 K its phonons are strongly damped. Heat then also shifts their frequencies, which is left out, and can change the value by a third or more.", "In its harmonic spectrum, by frozen waves, a mode at Γ or on the zone's boundary is too soft, beside the calculation's noise, to be sure of its frequency or that it's real.", "The remaining notes are on the crystal's structure and ground state.", "The magnetic order is undecided, since the lowest states are too close to rank with confidence."]}, "run_times": {"this_property": ["Drawing of randomly displaced supercells: 3 s on 4 vCPUs (AMD EPYC).", "r²SCAN+U single point, 66 runs (spin-polarised): from 11 s (66 atoms, 2 k-points) to 76 s (110 atoms, 2×2×2 k-mesh) on 16 vCPUs (AMD EPYC), summing to 31 min.", "PBEsol+U single point, 2 runs (22 atoms, spin-polarised): 17 s (24 k-points) and 29 s (96 k-points) on 4 vCPUs (AMD EPYC).", "PBEsol+U relaxation (22 atoms, 24 k-points, spin-polarised, 5 steps): 13 s on 16 vCPUs (AMD EPYC).", "PBEsol+U single point with band energies, 2 runs (22 atoms, 96 k-points, spin-polarised): 17 s (bands at 59 k-points) and 17 s (bands at 28 k-points) on 16 vCPUs (AMD EPYC).", "PBEsol+U DFPT permittivity and Born charges with their ground state (22 atoms, 54 k-points, further k-points of its own for the field's response, spin-polarised): 42 s on 16 vCPUs (AMD EPYC).", "phono3py and FourPhonon, phonon Boltzmann transport with three-phonon scattering and randomly sampled four-phonon processes, after a fit of force constants to given forces (22 atoms, 225 three-phonon q-points): 3.3 min on 16 vCPUs (AMD EPYC).", "Together these used 9.6 vCPU-hours."]}}